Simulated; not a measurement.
{"formula": "W2MoTe4Se2", "space_group": "P3m1", "property": "refractive index and optical absorption", "method": {"name": "r²SCAN with spin–orbit coupling, by independent particles, with the shift that would give HSE06's gap without the coupling, and without excitons, local fields or phonons", "program": "dft", "known_error": "In our tests it missed 15 measured gaps of compounds of Tl, Pb or Bi by 0.4 eV on average, mostly too low, and eight refractive indices were 4% too high."}, "notes": ["Each transition is smeared by 0.1 eV, which limits how well an onset is placed.", "The remaining notes are on the crystal's structure and ground state.", "The ground state's two gaps alone don't show whether spin–orbit coupling has inverted the bands.", "With spin–orbit coupling a gap in r²SCAN+rVV10 is usually too narrow, unless the bands are inverted, so it needn't be nearer the real one than the gap without."], "caution": "The crystal's structure or ground state is in some doubt; see the notes after the results.", "structure": {"cell": {"a": 3.451, "c": 21.482}, "sites": [["W", "1a", 0, 0, 0], ["W", "1a", 0, 0, 0.3481], ["Mo", "1b", "1/3", "2/3", 0.6654], ["Te", "1a", 0, 0, 0.5803], ["Te", "1a", 0, 0, 0.7505], ["Te", "1b", "1/3", "2/3", 0.0854], ["Te", "1b", "1/3", "2/3", 0.9146], ["Se", "1b", "1/3", "2/3", 0.2729], ["Se", "1b", "1/3", "2/3", 0.4233]], "relaxed_in": "r²SCAN+rVV10", "starting_structure": "a calculated one from the Alexandria database"}, "values": {"refractive_index_at_long_wavelengths": 3.72, "electronic_permittivity": 13.8, "refractive_index_at_589_nm": 4.17, "refractive_index_at_589_nm_by_polarisation": {"across c": 4.48, "along c": 3.58}, "birefringence_at_long_wavelengths": 0.826, "birefringence_at_589_nm": 0.903, "abbe_number": null, "onset_of_direct_absorption_at_1_per_μm_eV": 1.21, "onset_above_band_gap_eV": 0.73, "onset_of_direct_absorption_at_10_per_μm_eV": 1.7, "direct_absorption_at_589_nm_per_μm": 27, "efficiency_of_an_ideal_solar_cell_0.5_μm_thick_by_direct_absorption_percent": 8.0}, "ground_state": {"method": "r²SCAN+rVV10", "program": "dft", "energy_above_hull_meV_per_atom": 52, "magnetic_order": "none"}, "notes_on_the_results": {"notes": ["Every transition is moved up by 0.27 eV, which without the coupling would make the least direct gap 0.73 eV, as in HSE06. The coupling narrows r²SCAN's least direct gap by 0.25 eV, to 0.21 eV, which the shift makes 0.48 eV. It narrows r²SCAN's band gap by 0.25 eV, and the same change turns the 0.73 eV in HSE06 into 0.48 eV.", "Direct absorption that is under 1 per μm, but can still matter in a thick piece, begins at the least direct gap of 0.48 eV.", "Some polarisation reaches 1 per μm at 1.18 eV, and at 1.59 eV all of them do, a spread of 0.41 eV. By axis, it is first reached at 1.18 eV across c and 1.59 eV along c.", "Up to 7 eV, the mean ε₂, smoothed, has peaks of 14 at 2.9 eV and 14 at 4.7 eV.", "Light of 589 nm lies above the direct gap, so the index there is the real part of a complex one, which we haven't tested and which can change fast with the wavelength. The mean index doesn't rise from 656 nm to 486, where it is 4.49 and 4.09, so it has no Abbe number.", "Sunlight (AM1.5G) offers 66.8 mA/cm² above the band gap of 0.48 eV, of which a film 500 nm thick on a mirror, with no reflection at its front, absorbs 40.8. With only the radiative loss of a perfect absorber with that gap, a film's efficiency would be 8.0%. That is as uncertain as the absorption near the edge.", "Without the coupling, by the same functional and shift, absorption would reach 1 per μm at 1.44 eV, which is 0.71 eV above its band gap of 0.73 eV; the spread between polarisations would be 0.35 eV; at 589 nm the absorption would be 26 per μm and the index 4.27; a film's efficiency would be 13.2%.", "Local fields would lower the index and the absorption most for light polarised perpendicular to its layers. In our tests on four layered semiconductors, that index less the one within the layers was 0.2 to 0.6 too high, so a large birefringence may be half the real one, and a small one many times too small or of the wrong sign. The shift exceeds the unshifted direct gap with the coupling, so the strength of the absorption near the edge is uncertain. The coupling could be strong enough here to have inverted the bands, which this crystal's symmetry wouldn't show. If it has, this isn't an ordinary insulator's spectrum.", "The onsets share the error of HSE06's gap. In our tests on 27 semiconductors to which it gave under 1 eV, HSE06 missed the measured gap by 0.2 eV on average.", "The remaining notes are on the crystal's structure and ground state.", "In r²SCAN+rVV10, a gap as narrow as this crystal's is often half the real one, or less."]}, "run_times": {"this_property": ["r²SCAN single point, 2 runs (9 atoms): 12 s (98 k-points) and 17 s (225 k-points) on 4 vCPUs (AMD EPYC).", "r²SCAN single point with band energies, 2 runs (9 atoms, 144 k-points): 17 s (bands at 14 k-points) and 33 s (bands at 78 k-points) on 4 vCPUs (AMD EPYC).", "HSE06 single point with band energies (9 atoms, 144 k-points, bands at 4 k-points): 1.8 min on 16 vCPUs (AMD EPYC).", "HSE06 single point (9 atoms, 144 k-points): 28 min on 16 vCPUs (AMD EPYC).", "r²SCAN+SOC single point with band energies (9 atoms, 144 k-points, with a search for the band edges over many further k-points): 35 s on 16 vCPUs (AMD EPYC).", "r²SCAN+SOC ground state and band symmetries (9 atoms, 128 k-points): 51 s on 16 vCPUs (AMD EPYC).", "r²SCAN+SOC single point with independent-particle optics (9 atoms, 225 k-points, 6,075-point k-mesh for the optics, 112 empty bands): 30 min on 32 vCPUs (AMD EPYC).", "r²SCAN single point with independent-particle optics (9 atoms, 225 k-points, 6,075-point k-mesh for the optics, 56 empty bands): 6.4 min on 16 vCPUs (AMD EPYC).", "r²SCAN single point with independent-particle optics (9 atoms, 200 k-points, 56 empty bands): 16 min on 4 vCPUs (AMD EPYC).", "Together these used 27 vCPU-hours."]}}